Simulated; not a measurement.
{"formula": "CrRhIr3", "space_group": "Cm", "property": "plasma frequency and Fermi velocity", "method": {"name": "r²SCAN", "program": "The DFT code and BoltzTraP2 26.3.1", "known_error": "In our tests on 28 metals, its plasma frequencies missed the measured ones by 13% in the median and were mostly too high, most of all in the magnets Fe and FeSn, at 1.7 and 2.6 times the measured."}, "notes": ["BoltzTraP2 interpolated the bands from 9967 irreducible k-points. The sums over the Fermi surface are at 300 K, without spin–orbit coupling. The plasma frequency is Drude's, unscreened. All electrons are taken to have one mean free path λ, which isn't calculated. Correlations that make electrons heavier are left out.", "These are the figures of the magnetic order that is given, and can change much with that order.", "The remaining notes are on the crystal's structure and ground state.", "r²SCAN puts the magnetic metals Cr, Fe and Co too low in energy beside many of their compounds, so one that has been made can seem unstable, most of all where that element is among its competing phases.", "r²SCAN can give a metal moments that are too large, or that the real one lacks, and can choose the wrong order."], "structure": {"cell": {"a": 13.724, "b": 3.82, "c": 5.382, "beta": 100.99}, "sites": [["Cr", "2a", 0, 0, 0], ["Cr", "2a", 0.4006, 0, 0.6931], ["Rh", "2a", 0.5991, 0, 0.7985], ["Rh", "2a", 0.8006, 0, 0.3972], ["Ir", "2a", 0.1991, 0, 0.0969], ["Ir", "2a", 0.2029, 0, 0.5984], ["Ir", "2a", 0.4028, 0, 0.193], ["Ir", "2a", 0.6, 0, 0.2946], ["Ir", "2a", 0.8034, 0, 0.895], ["Ir", "2a", 1.0005, 0, 0.4994]], "relaxed_in": "r²SCAN", "starting_structure": "a calculated one from the Alexandria database"}, "values": {"plasma_frequency_eV": 4.53, "rms_fermi_velocity_1e5_m_per_s": 3.59, "resistivity_times_mean_free_path_1e-16_ohm_m2": 9.64, "lowest_plasma_frequency_eV": 3.93, "highest_plasma_frequency_eV": 5.22, "resistivity_times_mean_free_path_along_best_axis_1e-16_ohm_m2": 7.82, "resistivity_times_mean_free_path_along_worst_axis_1e-16_ohm_m2": 12.7, "spin_polarisation_of_current_percent": 2}, "ground_state": {"method": "r²SCAN", "program": "dft", "energy_above_hull_meV_per_atom": 66, "magnetic_order": "ferrimagnetic"}, "notes_on_the_results": {"notes": ["The plasma frequency is 5.22 eV at 3° from c, 4.36 along b and 3.93 at 3° from the normal to the bc plane, with a root mean square of 4.53.", "The resistivity times λ is 7.82 × 10⁻¹⁶ Ω m² at 4° from c, 9.54 along b and 12.7 at 4° from the normal to the bc plane, with a harmonic mean of 9.64.", "The mean plasma frequency is 3.23 eV for the majority spin and 3.18 eV for the minority spin, which add in squares. In these sums the two spins have 0.43 and 0.41 states per eV and atom, with root-mean-square velocities of 3.58 and 3.60 × 10⁵ m/s. With one relaxation time, the current's spin polarisation is 2%, in favour of the majority spin."]}, "run_times": {"this_property": ["r²SCAN single point with band energies, 35 runs (10 atoms, 756 k-points, spin-polarised): from 44 s (bands at 320 k-points) to 2.9 min (bands at 524 k-points) on 16 vCPUs, summing to 51 min.", "BoltzTraP2, band interpolation and Boltzmann transport, 3 runs (10 atoms): from 8 s (21 bands, 163 irreducible k-points) to 16 s (22 bands, 1,152 irreducible k-points) on 4 vCPUs (AMD EPYC), summing to 34 s.", "BoltzTraP2, band interpolation and Boltzmann transport, 2 runs (10 atoms, 22 bands): 52 s (3,302 irreducible k-points) and 8.0 min (9,967 irreducible k-points) on 32 vCPUs (AMD EPYC).", "Together these used 18 vCPU-hours."]}}